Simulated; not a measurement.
{"formula": "MgCo6As4", "space_group": "P-6m2", "property": "a calculation that gave no result", "of": {"calculation": "magnetocrystalline anisotropy", "settings": {"functional": "r2SCAN", "self-consistent": false}}, "method": {"name": "magnetocrystalline anisotropy, for the crystal as relaxed in r²SCAN", "program": "dft"}, "notes": ["The remaining notes are on the crystal's structure and ground state.", "r²SCAN puts the magnetic metals Cr, Fe and Co too low in energy beside many of their compounds, so one that has been made can seem unstable, most of all where that element is among its competing phases.", "r²SCAN can give a metal moments that are too large, or that the real one lacks, and can choose the wrong order."], "structure": {"cell": {"a": 6.817, "c": 3.51}, "sites": [["Mg", "1a", 0, 0, 0], ["Co", "3j", 0.5359, 0.4641, 0], ["Co", "3k", 0.2016, 0.7984, 0.5], ["As", "1c", "1/3", "2/3", 0], ["As", "3k", 0.8176, 0.1824, 0.5]], "relaxed_in": "r²SCAN", "starting_structure": "a calculated one, made by putting other elements into a structure from the Materials Project or the Crystallography Open Database and relaxing it with the learned potential PET-OMat"}, "ground_state": {"method": "r²SCAN", "program": "dft", "energy_above_hull_meV_per_atom": 67, "magnetic_order": "antiferromagnetic"}, "notes_on_the_results": {"notes": ["The anisotropy is not settled, since the spins' response to spin–orbit coupling comes out unstable. An unstable response may be the method's fault, or the calculated collinear order may be no minimum."]}, "run_times": {"this_calculation": ["r²SCAN single point with force-theorem magnetic anisotropy, stopped by an error, 3 runs (22 atoms, 162 k-points, spin-polarised): 3.7 to 6.4 min each on 16 vCPUs (AMD EPYC), summing to 14 min."]}}